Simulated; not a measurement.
{"film": "amorphous In–Ga oxide (In:Ga = 1:5)", "defect": "one added H", "method": "Plane-wave PAW DFT in VASP 6.6.1, with the potentials In_d, Ga_d_GW, Zn, O and H, at 450 eV, in a periodic amorphous cell of about 72 metal atoms, made self-consistent at the one k-point (¼, ¼, ¼). Each run begins with a rough one in PBEsol, which in a charged cell gives a BRMIX warning, as it starts from neutral atoms. Every run is a single point at a structure that r²SCAN relaxed in our DFT code, in a cell that a learned potential had quenched. A defect's structure is a minimum from a search about one site. It needn't be the lowest there, nor its charge the stable one. The cell has one defect for about 100 O, and a uniform background cancels any charge. Its O are matched to the perfect film's by the least movement, which also names any vacant site, and a distance from the defect is from the nearest of that site and its H. r²SCAN and LAK are meta-GGAs, and HSE06 is a screened hybrid. A shift is a core electron's binding energy, as XPS sees it, less its element's mean in the perfect cell. An initial-state shift has no hole, and is that of the depth of r²SCAN's 1s level, for the metals too. A shift with the hole comes from the cost in total energy of taking an electron from one atom's O 1s, In 3d, Ga 2p or Zn 2p shell and out of the cell, while the valence electrons relax, without spin, and the atoms and the other core electrons are held. That cost less the 1s level's depth is set against its mean over eight O, or two atoms of that metal, drawn at random from the perfect cell, and the difference is added to the initial-state shift. A defect's cell is aligned with the perfect one on the levels of the half of the atoms that lie furthest from the defect. The atoms described are any hydroxyl's O, the nearest metal to any H on metal and, where electrons are trapped, the nearby metal or pair of metals whose spheres gain most s electrons in r²SCAN. Beside an H, those must also match the metals that hold the electrons in our DFT code. If that leaves no O or no metal, the most changed one is added, which is that within 4 Å whose 1s level the defect moves most, up or down. In, Ga and Zn count as bonded to O within 2.65, 2.35 and 2.5 Å, and to H within 2.45, 2.2 and 2.25, and H to O within 1.3.", "film's_making": "The film is modelled by 8 cubic, periodic and stoichiometric cells of 180 atoms, with no surface and no hydrogen of their own. A learned potential cooled each from a melt, at 10 K/ps from 1,900 to 700 K, at no pressure. r²SCAN relaxed the cells to zero pressure, though a cube keeps a shear stress of about 1 GPa, and aged them: it put a vacancy (neutral, and +2) or a proton at each O, or a hydride beside each metal atom, relaxed, undid that and relaxed again, and kept any form that was over 0.04 eV lower with no O–O or metal–metal bond. A wider search can still find lower ones. A sputtered or ALD film isn't made so, and its structure may differ.", "known_errors": "An initial-state shift can have the wrong sign beside a defect: in our first 450 or so defects, r²SCAN's hole added 0.4 to 1.0 eV at a hydroxyl, and took 0.3 to 1.0 eV from a metal with trapped electrons, 0.2 ± 0.1 from a hydride's metal and 0.1 ± 0.2 from an O beside a vacancy. Beside a charged defect that was alone, with no free carriers, the shifts would be roughly 0.2 eV higher for each positive charge and lower for each negative one, which can be 100% of them, and that isn't added. The few drawn atoms leave the zero of the shifts with a hole unsure by about 0.04 eV, or 8% of a shift of 0.5 eV. In five defects' cells, a cutoff of 600 eV or four k-points moved r²SCAN's shifts by at most 0.01 eV, or 2% of their mean size. Between gases, such shifts were within about 5% of those of PySCF with all electrons, though each metal had only two or three gases. No larger cell was tried, and no second code has repeated a film.", "lab_check": "Against hydroxyls' measured O 1s shifts in eight crystalline hydroxides and oxyhydroxides, r²SCAN's were 14% (0.16 eV) off on average, mostly too small, which passes our bar of 25%. LAK's and HSE06's were 12% off. In amorphous InGaZnO₄, ZnGa₂O₄ and ZnAl₂O₄, seven separations of O 1s from a metal's line, less the same in that metal's own oxide, were 92% (0.23 eV) off in r²SCAN, which misses that bar, though the sources themselves scatter by 0.1 to 0.3 eV. The shifts of metal–metal bonds in GaSe and InSe had the right sign and were 33% too small, but are too few for a test. No shift at a vacancy or a hydride was checked.", "series": "XPS shifts: added H atoms in amorphous In–Ga oxide (In:Ga = 1:5)", "cell": {"name": "cell 7, site 94", "atoms_with_no_defect": "In12 Ga60 O108", "side_Å": 12.94, "film's_density_g/cm³": 5.5}, "charge": "−1", "hydrogen_is": "a hydroxyl", "atoms_within_4_Å_of_the_defect_or_described_below,_by_their_numbers_in_this_cell,_xyz_in_Å": "H 180: 0.00 0.00 0.00; O 73: -0.26 0.94 -0.02; O 165: -0.17 -1.47 1.15; Ga 28: -0.13 1.59 1.68; O 94: 1.30 0.19 -2.12; Ga 70: 0.69 1.94 -1.54; O 84: -0.74 -2.01 -1.44; In 10: -2.22 -0.70 1.39; Ga 47: 0.12 -2.83 -0.05; O 104: 0.03 0.33 3.03; Ga 37: 0.21 -1.11 -2.89; O 157: 2.36 1.95 -0.50; O 175: -3.09 0.28 -0.39; O 95: -0.99 1.78 -2.57; Ga 43: -2.51 1.52 -1.60; Ga 13: 0.39 -1.56 2.99; Ga 16: 3.14 0.53 -1.48; O 98: 1.94 -3.01 -0.41; O 163: 1.41 2.42 2.31; O 103: 0.14 3.60 -0.67; O 108: -1.47 2.77 1.93; O 130: 3.59 -0.81 -0.22; Ga 55: 2.98 -2.18 0.87; O 142: 2.17 -1.97 2.50", "about_this_form": ["A wider search in r²SCAN has since found a lower form at this site and charge.", "Its H is bonded as at charge +1, and metals nearby trap the two further electrons. Except in Ga-rich films with no In, such forms nearly always lie over their site's form at +1 in HSE06, even with the Fermi level at the conduction edge."], "atoms": [{"line": "O 1s of atom 73", "is": "a hydroxyl's O", "neighbours_(and_how_many_O_each_metal_has)": "Ga at 1.82 Å (4 O), Ga at 2.05 Å (6 O); H at 0.980 Å", "from_the_defect_Å": 0.98, "in_the_perfect_film": "Ga at 1.82 Å (4 O), Ga at 2.04 Å (6 O), Ga at 2.17 Å (5 O), In at 2.28 Å (5 O)", "moved_from_there_Å": 0.34, "initial-state_shift_in_r²SCAN_eV": 1.09, "of_which_the_change_from_the_perfect_film_eV": 0.81, "shift_with_the_hole_eV": {"r²SCAN": 1.67, "LAK": 1.79, "HSE06": 1.68}}, {"line": "In 3d of atom 10", "is": "a metal with a share of the trapped electrons", "neighbours": "O at 2.09, 2.20 and 2.21 Å; nearest metal In at 2.80 Å", "from_the_defect_Å": 2.71, "in_the_perfect_film": "O at 2.03, 2.07, 2.10, 2.13 and 2.28 Å; nearest metal Ga at 2.88 Å", "moved_from_there_Å": 1.29, "s_electrons_gained_in_r²SCAN": 0.23, "initial-state_shift_in_r²SCAN_eV": 0.04, "of_which_the_change_from_the_perfect_film_eV": -0.12, "shift_with_the_hole_eV": {"r²SCAN": -0.59, "LAK": -0.6, "HSE06": -0.64}}], "other_atoms_within_4_Å": {"columns": "the atom (and its neighbours), its distance from the defect in Å, its initial-state shift in r²SCAN, and the change in that from the perfect film, in eV", "rows": ["O 165 (InGa2) 1.87 -0.11 0.10", "Ga 28 (4 O) 2.31 0.61 0.13", "O 94 (Ga3) 2.49 -0.31 0.01", "Ga 70 (6 O) 2.58 -0.58 0.10", "O 84 (Ga3, was InGa3) 2.58 -0.20 -0.73", "Ga 47 (4 O) 2.83 0.02 -0.26", "O 104 (Ga3) 3.05 0.65 0.13", "Ga 37 (4 O, was 5 O) 3.10 0.06 -0.25", "O 157 (Ga3) 3.11 -0.13 -0.02", "O 175 (In2Ga2, was In2Ga) 3.12 -0.39 -0.56", "O 95 (Ga3) 3.28 0.34 0.26", "Ga 43 (4 O, was 5 O) 3.34 -0.04 -0.22", "Ga 13 (5 O) 3.39 0.09 0.19", "Ga 16 (5 O) 3.51 0.02 -0.03", "O 98 (Ga3) 3.61 0.24 -0.20", "O 163 (InGa3) 3.63 0.82 0.01", "O 103 (In2Ga) 3.66 -0.51 0.14", "O 108 (InGa2) 3.68 0.50 0.24", "O 130 (Ga3) 3.68 -0.02 -0.08", "Ga 55 (4 O) 3.79 -0.05 -0.06", "O 142 (Ga3) 3.85 0.34 0.14"]}, "initial-state_shifts_in_r²SCAN_of_the_cell's_107_O_other_than_a_hydroxyl's": {"mean_change_from_the_perfect_film_of_the_13_within_4_Å_eV": -0.04, "greatest_eV": {"here": 0.85, "at_the_same_sites_in_the_perfect_film": 1.1}, "number_over_+0.8_eV": {"here": 4, "at_the_same_sites_in_the_perfect_film": 4}}, "rough_addition_to_the_shifts_beside_the_defect_if_it_were_alone,_with_no_background_or_free_carriers,_as_a_point_charge_in_the_film's_calculated_static_permittivity_eV": -0.22, "mean_seconds_for_one_hole_on_16_vCPUs,_with_the_last_two_starting_from_r²SCAN's_orbitals": {"the start in PBEsol": 308, "r²SCAN": 524, "LAK": 568, "HSE06": 2694}, "run_times": ["r²SCAN ground state, with core levels and field gradients, in VASP, 2 runs (180 to 181 atoms): 568 to 831 s each on 16 vCPUs (AMD EPYC, Intel Xeon).", "single points with a core hole in r²SCAN, then LAK, then HSE06, in VASP, 2 runs (181 atoms): 3,415 to 4,776 s each on 16 vCPUs (AMD EPYC, Intel Xeon).", "LAK ground state, with core levels and field gradients, in VASP (181 atoms): 898 s on 16 vCPUs (AMD EPYC).", "HSE06 ground state, with core levels and field gradients, in VASP (181 atoms): 2,868 s on 16 vCPUs (Intel Xeon)."]}